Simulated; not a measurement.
{"formula": "GaP", "space_group": "F-43m", "property": "the electronic and static permittivities, Born charges and optical vibrations at Γ", "method": {"name": "the dielectric response, starting from the crystal as relaxed in r²SCAN0", "program": "our DFT code", "run_in": "r²SCAN0", "by_quantity": ["birefringence: r²SCAN0, of the electrons alone, at long wavelengths; in size", "refractive index: r²SCAN0, of the electrons alone, at long wavelengths"], "in_general": "Perturbation theory gives the electronic permittivity and, except in most magnets, the Born charges. Where it can't take the ground state's functional, another stands in. Harmonic vibrations give the ions' part. Against measurements, r²SCAN's electronic permittivity was typically 5% off (HSE06's 2%), at worst 31% high or 66% low, and the top frequency 3%. Across 120 crystals, r²SCAN's static permittivity was typically 4% off below 20, and 21% above. Our DFT code gives the electrons' response and force constants. A repeat uses VASP. Our own scripts take slopes where runs give only forces or Berry phases, impose symmetry and sum rules, find the modes, and apply Gonze and Lee's formulas.", "caveats": ["Our DFT code calculated the response to a field and the vibrations at Γ by perturbation theory in r²SCAN0, for the relaxed crystal. The field's k-mesh was a little too coarse. So the response is corrected by two thirds of the change that r²SCAN shows from that mesh to a converged one, since HSE06's electronic permittivity changed by about that share in our tests."]}, "structure": {"cell": {"a": 5.436}, "sites": [["Ga", "4a", 0, 0, 0], ["P", "4c", 0.25, 0.25, 0.25]], "relaxed_in": "r²SCAN0", "starting_structure": "a measured one from the Crystallography Open Database"}, "values": {"electronic_permittivity": 8.41, "static_permittivity": 10.4, "refractive_index": 2.899, "birefringence": 0, "lowest_optical_vibration_at_Γ_in_cm⁻¹": 371, "highest_vibration_at_Γ_without_the_longitudinal_shift_in_cm⁻¹": 371, "highest_vibration_at_Γ_with_the_longitudinal_shift_in_cm⁻¹": 412}, "notes_on_the_results": {"notes": ["Our DFT code calculated the response to a field and the vibrations at Γ by perturbation theory in r²SCAN0, for the relaxed crystal. The field's k-mesh was a little too coarse. So the response is corrected by two thirds of the change that r²SCAN shows from that mesh to a converged one, since HSE06's electronic permittivity changed by about that share in our tests. Uncorrected, its mean is 8.23.", "Electronic permittivity ε∞, with the ions held: 8.41. Well below the gap and above the vibrations, the mean gives a refractive index of 2.899.", "Born charges in e, as means over directions: Ga +2.18, P −2.18.", "Static permittivity, with the ions free and the cell held: 10.4. The ions' part comes from the vibration at 371 cm⁻¹, whose kinetic energy is 69% P and 31% Ga.", "Optical vibrations at Γ, without the longitudinal shift, in cm⁻¹: 371* (×3). Those marked * are infrared-active. With the field that a long polar wave brings, the highest frequency in any direction is 412 cm⁻¹."]}, "run_times": {"this_calculation": ["Our DFT code, r²SCAN0 DFPT Γ-point phonons with their ground state (2 atoms, 7×7×7 k-mesh): 1.8 min on 16 vCPUs (Intel Xeon).", "Our DFT code, r²SCAN0 single point (2 atoms, 5×5×5 k-mesh): 2 s on 16 vCPUs (Intel Xeon).", "Our DFT code, r²SCAN0 DFPT permittivity and Born charges with their ground state, 2 runs (2 atoms): 10 s (5×5×5 k-mesh) and 82 s (432 k-points) on 16 vCPUs (Intel Xeon).", "Our DFT code, r²SCAN DFPT permittivity and Born charges with their ground state, 2 runs (2 atoms): 7 s (432 k-points) and 14 s (7×7×7 k-mesh, 8×8×8 k-mesh for the field's response in a reduced basis) on 4 vCPUs (Intel Xeon).", "Together these used 55 vCPU-minutes."]}}